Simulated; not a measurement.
{"formula": "Ca2AcPaP4", "space_group": "P2/m", "property": "effective masses", "method": {"name": "r²SCAN+rVV10 without spin–orbit coupling or phonons, as the bare bands' conductivity masses, averaged over each edge's carriers at 300 K", "program": "The DFT code and BoltzTraP2 26.3.1", "known_error": "We have no test on f bands, whose masses depend strongly on the functional."}, "notes": ["A carrier's mass is the harmonic mean over directions.", "The distance to the next band is the least at one k-point, among the states within 0.1 eV of the edge.", "In reality an actinide's 5f bands are much changed by spin–orbit coupling and by correlation, which are left out, so the figures for any edge that is made of them are only a rough guide.", "Coordinates of k are in the reciprocal axes of the conventional cell.", "The remaining notes are on the crystal's structure and ground state.", "Few compounds of Pa have been made, so a missing competing phase is likelier than usual."], "caution": "The crystal's structure or ground state is in some doubt; see the notes after the results.", "structure": {"cell": {"a": 7.121, "b": 4.212, "c": 7.329, "beta": 109.81}, "sites": [["Ca", "1a", 0, 0, 0], ["Ca", "1f", 0, 0.5, 0.5], ["Ac", "1e", 0.5, 0.5, 0], ["Pa", "1g", 0.5, 0, 0.5], ["P", "2m", 0.2587, 0, 0.7248], ["P", "2n", 0.2661, 0.5, 0.2757]], "relaxed_in": "r²SCAN+rVV10", "starting_structure": "a calculated one from the Alexandria database"}, "values": {"electron_mass_mₑ": 0.45, "electron_masses_by_direction_mₑ": {"at 2° from [101]": 0.29, "along b": 0.37, "along [10−1]": 1.8}, "electron_density_of_states_mass_mₑ": 0.54, "effective_density_of_conduction_states_at_300_K_per_cm3": 1e+19, "conduction_bottom_at": "Γ", "distance_to_the_next_conduction_band_eV": 0.48, "hole_mass_mₑ": 0.54, "hole_masses_by_direction_mₑ": {"at 13° from [101]": 0.26, "along b": 1.0, "at 15° from [10−1]": 1.3}, "hole_density_of_states_mass_mₑ": 0.65, "effective_density_of_valence_states_at_300_K_per_cm3": 1.3e+19, "valence_top_at": "zone-boundary point k = (0.5, 0, −0.5)", "distance_to_the_next_valence_band_eV": 0.29}, "ground_state": {"method": "r²SCAN+rVV10", "program": "dft", "energy_above_hull_meV_per_atom": 69, "magnetic_order": "none"}, "notes_on_the_results": {"notes": ["The remaining notes are on the crystal's structure and ground state.", "At its size, the gap in r²SCAN+rVV10 is typically 20 to 40% too narrow, by our tests, and can be under half the real one."]}, "run_times": {"this_property": ["r²SCAN+rVV10 single point with band energies, 5 runs (8 atoms, 120 k-points): from 13 s (bands at 78 k-points) to 38 s (bands at 286 k-points) on 16 vCPUs (Intel Xeon), summing to 2.1 min.", "BoltzTraP2, band interpolation and Boltzmann transport (8 atoms, 5 bands, 589 irreducible k-points): 7 s on 4 vCPUs (AMD EPYC).", "Together these used 35 vCPU-minutes."]}}